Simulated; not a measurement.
{"formula": "Ba2Au3Ga4Al", "space_group": "P-4m2", "property": "electric field gradients and quadrupole couplings", "method": {"name": "r²SCAN", "program": "dft", "known_error": "In our tests on 74 crystals, 83 quadrupole couplings of various elements lay typically 10% from the measured ones, and within 25% four times in five, though small ones can be far off."}, "notes": ["The gradients are for atoms at rest. Vzz is the tensor's principal value of largest size. A coupling is the size of eQVzz/h, for the isotope's tabulated quadrupole moment Q (Stone, IAEA, INDC(NDS)-0833, 2021). A site's number counts its element's sites in the structure's order. The gradients are calculated with harder PAW data than usual, which can change the gradients at elements other than Au by about a tenth.", "Spin–orbit coupling is left out, which can move the gradients at and beside Au. In our tests it moved some heavy elements' by next to nothing, and Bi's in Bi₂Se₃ by over half."], "caution": "Some of these results are doubtful; see the notes after them.", "structure": {"cell": {"a": 4.527, "c": 11.061}, "sites": [["Ba", "2g", 0, 0.5, 0.2529], ["Au", "1a", 0, 0, 0], ["Au", "2g", 0, 0.5, 0.6248], ["Ga", "1c", 0.5, 0.5, 0.5], ["Ga", "1d", 0, 0, 0.5], ["Ga", "2g", 0, 0.5, 0.8691], ["Al", "1b", 0.5, 0.5, 0]], "relaxed_in": "r²SCAN", "starting_structure": "a calculated one from the Alexandria database"}, "values": {"sites": {"Ba": {"Vzz_1e21_V_per_m2": 4.23, "asymmetry": 0.24, "isotope": "137Ba", "quadrupole_coupling_size_MHz": 24.2, "highest_NQR_line_MHz": 12.2}, "Ga1": {"Vzz_1e21_V_per_m2": -3.13, "asymmetry": 0.0, "isotope": "69Ga", "quadrupole_coupling_size_MHz": 12.9, "highest_NQR_line_MHz": 6.47}, "Ga2": {"Vzz_1e21_V_per_m2": -2.26, "asymmetry": 0.0, "isotope": "69Ga", "quadrupole_coupling_size_MHz": 9.36, "highest_NQR_line_MHz": 4.68}, "Ga3": {"Vzz_1e21_V_per_m2": -2.96, "asymmetry": 0.5, "isotope": "69Ga", "quadrupole_coupling_size_MHz": 12.3, "highest_NQR_line_MHz": 6.38}, "Al": {"Vzz_1e21_V_per_m2": -1.78, "asymmetry": 0.0, "isotope": "27Al", "quadrupole_coupling_size_MHz": 6.3, "highest_NQR_line_MHz": 1.89}}}, "ground_state": {"method": "r²SCAN", "program": "dft", "energy_above_hull_meV_per_atom": 58, "magnetic_order": "none"}, "notes_on_the_results": {"notes": ["At Au1, a coarser mesh of k-points changes the gradient by 18%.", "At Au2, a coarser mesh of k-points changes the gradient by 9%.", "By Löwdin's projections, Au1's d orbitals hold 9.60 electrons, and dxy + dx²−y² − (dxz + dyz)/2 − dz² is 0.00, with z along the axis of Vzz; Au2's d orbitals hold 9.56 electrons, and dxy + dx²−y² − (dxz + dyz)/2 − dz² is −0.02, with z along the axis of Vzz. These counts move charge from anions to cations, so they compare only between sites with like neighbours, and to about 0.03 electron. A positive imbalance makes Vzz more positive, but uneven p orbitals, which aren't counted, often outweigh it.", "At Ba, Ga1, Ga2, Ga3 and Al, a coarser mesh of k-points may change the gradient by up to a quarter, or by 0.04 × 10²¹ V/m² where it is small."]}, "run_times": {"this_property": ["r²SCAN single point with electric field gradients (10 atoms, 1,690 k-points, 800 eV cutoff): 84 s on 16 vCPUs (AMD EPYC).", "r²SCAN single point with electric field gradients (10 atoms, 784 k-points, 800 eV cutoff): 2.8 min on 4 vCPUs (AMD EPYC).", "r²SCAN single point (10 atoms, 384 k-points): 38 s on 4 vCPUs (AMD EPYC).", "Together these used 36 vCPU-minutes."]}}